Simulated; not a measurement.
{"formula": "FeSe2", "space_group": "Pnnm", "property": "point defect", "of": {"defect": "As on Se's site"}, "method": {"name": "r²SCAN supercell at one k-point, searched from several starting structures in PBEsol, corrected for its size, and set against HSE06's band edges", "program": "VASP 6.6.1, with our DFT code for the band edges and the permittivity, and pydefect 0.10.1 for the correction", "known_error": "Twenty-four acceptors' levels were 0.26 eV from measured ones on average, and mostly too deep; formation energies were 0.5 eV off for Schottky and Frenkel pairs, nearly all in halides, and a like calculation of neutral oxygen vacancies was 0.8 eV off."}, "notes": ["Charges from +1 to −1 were calculated, in a supercell of 48 atoms whose images lie 9.6 Å apart. There, at one mean-value k-point, away from Γ, VASP relaxed nine defect structures with PBEsol, and then, with r²SCAN, the best at each charge that the defect held. A relaxation stops, often at its first step in the second functional, once it is predicted to gain under 4 meV more in the first or 8 meV in the second, and that gain is counted. One that runs out of steps may have up to 50 meV left. The size correction (after Kumagai and Oba) uses a static permittivity of 18 to 27 by axis.", "This method has missed carriers that trap themselves on low-spin Co in its oxides, so it may miss one on Fe here, and a level near a band edge may in truth be deeper.", "Only the nearest neighbours are listed, so longer bonds may be left out. HSE06 may make the gap of a non-magnetic compound of Fe far too wide, as it does pyrite's by over 1 eV, so levels may lie nearer one edge or both than is given. The edges' error also passes into the formation energies of charged states, and of those with a shallow or localised carrier."], "caution": "Some of these results are doubtful; see the notes after them.", "values": {"host_band_gap_eV": 1.59, "stable_charges": [0, -1], "further_charges_may_be_stable": true, "transition_levels": [{"charges": "0/-1", "above_valence_band_eV": 0.64, "below_conduction_band_eV": 0.95}], "formation_energy_with_fermi_level_at_valence_band_top_eV": {"0": 0.84, "-1": 1.48}, "formation_energy_with_fermi_level_in_mid_gap_eV": 0.69, "growth_for_these_energies": {"favours_the_defect": "most", "chemical_potentials_from_elements_at_0_K_eV": {"As": -0.35, "Se": 0.0}, "in_equilibrium_with": ["the phases into which the crystal would decompose, in its place", "elemental Se", "solid As₂Se₃ from the Materials Project"]}, "unpaired_electrons": {"0": 1, "-1": 0}, "capture_of_a_carrier": {"charge_before": 0, "captures": "electron", "zero_phonon_line_eV": 0.95, "relaxation_energy_eV": 0.23, "mean_phonon_energy_meV": 29, "huang_rhys_factor": 8.1, "classical_barrier_to_nonradiative_capture_eV": 0.55, "emission_peak_if_radiative_eV": 0.72, "emission_width_at_300_K_eV": 0.27}}, "structure": {"cell": {"a": 4.783, "b": 5.759, "c": 3.583}, "sites": [["Fe", "2a", 0, 0, 0], ["Se", "4g", 0.2133, 0.3697, 0]], "relaxed_in": "r²SCAN", "starting_structure": "a measured one from the Crystallography Open Database"}, "ground_state": {"method": "r²SCAN", "program": "our DFT code", "energy_above_hull_meV_per_atom": 21, "magnetic_order": "none"}, "notes_on_the_results": {"notes": ["Aligned by the mean electrostatic potential, HSE06's valence-band top lies 0.50 eV below r²SCAN's, and its conduction-band bottom 0.34 eV above r²SCAN's, whose gap is 0.76 eV with the supercell's settings. Unless it is said below, a deep level stays put while those edges move, so its depth changes by that edge's shift.", "At a charge of −1, it has 3 Fe at 2.39 Å and 1 Se at 2.48 Å, where Se had 3 Fe at 2.37 Å and 1 Se at 2.53 Å. At a charge of 0, with one unpaired electron and 76% of the atoms' spin on two Fe, it has 3 Fe at 2.32 to 2.38 Å and 1 Se at 2.45 Å, where Se had 3 Fe at 2.37 Å and 1 Se at 2.53 Å. At a charge of +1, it has 3 Fe at 2.27 to 2.36 Å and 1 Se at 2.45 Å, where Se had 3 Fe at 2.37 Å and 1 Se at 2.53 Å.", "These energies put the crystal 21 meV per atom above its competing phases of other formulas, which is within the functional's error, so it is taken as level with them, which narrows the chemical potentials' range or fixes them.", "At a charge of 0 the defect can capture an electron from the conduction-band bottom, which frees 0.95 eV. The atoms then move, by 1.7 amu^½ Å in mass-weighted distance, and give 0.23 eV to phonons, so the emission peaks at 0.72 eV. Of that relaxation, 0.03 eV is the correction for the cell's size, mostly for the ions' polarisation beyond it. The motion and its forces are only those within the cell. By the forces that set off that motion, the phonons' mean energy is 29 meV, and so the Huang–Rhys factor is 8.1. That makes the band 0.19 eV wide at half its height in the cold, and 0.27 eV at 300 K. The two states' parabolas cross 0.55 eV up, which is the classical barrier to capture without light. Any error in HSE06's gap passes into these energies. Stiff modes rule the phonons' mean energy, so the Huang–Rhys factor is a lower bound. In our tests in GaN, this method's emission peaks were 0.15 to 0.9 eV too low.", "The energy at a charge of +1 turns on whether one of its orbitals shifts with a band edge from r²SCAN to HSE06, so neither that nor its levels are settled. Whether a charge more positive than 0 is stable isn't known, since that turns on an energy that this method can't give.", "These numbers aren't settled, and are only for information. With the Fermi level at the valence-band top, the formation energy came out at 0.57 eV at a charge of +1. Counted from the valence-band top, the runs put the level (+1/0) at 0.27 eV.", "With the Fermi level less than 0.11 eV below the conduction-band bottom its energy is below zero, so it would form until it had pushed the Fermi level back.", "The remaining notes are on the crystal's structure and ground state.", "At its size, the gap in r²SCAN is typically 20 to 40% too narrow, by our tests, and can be under half the real one."]}, "run_times": {"this_property": ["Our DFT code, r²SCAN single point (6 atoms, 90 k-points): 5 s on 4 vCPUs (AMD EPYC).", "Our DFT code, HSE06 single point with band energies (6 atoms, 192 k-points, bands at 8 k-points): 1.9 min on 16 vCPUs (AMD EPYC).", "Our DFT code, r²SCAN single point with band energies (6 atoms, 250 k-points, bands at 4 k-points): 8 s on 4 vCPUs (AMD EPYC).", "Our DFT code, r²SCAN DFPT Γ-point phonons, permittivity and Born charges with their ground state (6 atoms, 240 k-points, further k-points of its own for the field's response): 24 s on 16 vCPUs (AMD EPYC).", "pydefect, finite-size charge corrections, 10 runs: 2 s each on 4 vCPUs (AMD EPYC), summing to 20 s.", "Its runs, timed or not, include those on the perfect crystal, and any on an element, but not those behind its hull of competing phases."]}}